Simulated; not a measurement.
{"formula": "Li4UO5", "space_group": "I4/m", "property": "Seebeck coefficient against doping and temperature", "of": {"carriers": "holes"}, "method": {"name": "Boltzmann equation at a constant relaxation time, on r²SCAN's bands with spin–orbit coupling", "program": "The DFT code and BoltzTraP2 26.3.1", "known_error": "In our only tests with gaps over 1 eV in r²SCAN, on three oxides and TiCoSb, whose gaps reach 2.2 eV, it fell short of all 14 measured coefficients, typically by a third."}, "notes": ["BoltzTraP2 interpolated the bands from 86 k-points that symmetry leaves distinct, and misses further points near the edges by about 1 meV.", "Each mass is that of one parabolic band with as many holes and the same conductivity or Seebeck coefficient.", "The values without an axis are for grains of all orientations side by side.", "While one sign of carrier conducts, the coefficient depends on how the relaxation time changes with energy, and not on its length. The second set of values has scattering in proportion to the density of states, which in doped crystals missed measurements by more, nearly always falling short, and sometimes had the wrong sign.", "Doping only moves the Fermi level in the static crystal's bands, which is crude at 10²¹ per cm³. Phonon drag and polarons are left out, and whether the crystal can be so doped or so heated isn't calculated.", "The remaining notes are on the crystal's structure and ground state.", "Where empty 5f levels set the gap, that in r²SCAN can be far narrower than a hybrid functional's, and we haven't tested it against measurement.", "With spin–orbit coupling a gap in r²SCAN is usually too narrow, so it needn't be nearer the real one than the gap without."], "caution": "Some of these results are doubtful; see the notes after them.", "values": {"net_doping_per_cm3": [1e+18, 1e+19, 1e+20, 1e+21], "seebeck_coefficient_microvolt_per_K": {"300 K": [611, 414, 228, 115], "600 K": [749, 552, 357, 186], "900 K": [814, 616, 419, 230]}, "seebeck_coefficient_with_scattering_by_density_of_states_microvolt_per_K": {"300 K": [538, 341, 153, 12], "600 K": [649, 451, 256, 94], "900 K": [726, 528, 332, 156]}, "seebeck_coefficient_by_axis_microvolt_per_K": {"a": {"300 K": [595, 398, 208, 71], "600 K": [702, 504, 308, 134], "900 K": [765, 567, 370, 184]}, "c": {"300 K": [672, 475, 294, 180], "600 K": [822, 624, 427, 236], "900 K": [859, 660, 462, 264]}}, "conductivity_over_relaxation_time_1e18_per_ohm_m_s": {"300 K": [0.011, 0.11, 1.1, 8.1], "600 K": [0.0082, 0.082, 0.8, 7.0], "900 K": [0.0067, 0.067, 0.66, 6.2]}, "conductivity_over_relaxation_time_by_axis_1e18_per_ohm_m_s": {"a": {"300 K": [0.013, 0.13, 1.2, 7.3], "600 K": [0.0074, 0.074, 0.71, 5.2], "900 K": [0.0048, 0.048, 0.47, 3.9]}, "c": {"300 K": [0.0072, 0.072, 0.74, 9.8], "600 K": [0.0097, 0.097, 0.99, 11], "900 K": [0.01, 0.1, 1.1, 11]}}, "fermi_level_below_the_valence_band_top_eV": {"300 K": [-0.12, -0.06, 0.01, 0.11], "600 K": [-0.31, -0.19, -0.07, 0.07], "900 K": [-0.53, -0.36, -0.18, 0.02]}, "conductivity_mass_in_electron_masses": {"300 K": [2.5, 2.5, 2.6, 3.5], "600 K": [3.4, 3.4, 3.5, 4.0], "900 K": [4.2, 4.2, 4.2, 4.6]}, "seebeck_mass_in_electron_masses": {"300 K": [2.5, 2.5, 2.6, 4.3], "600 K": [3.6, 3.6, 3.7, 4.3], "900 K": [4.0, 4.0, 4.0, 4.1]}, "highest_power_factor_over_relaxation_time_1e10_W_per_m_K2_s": {"300 K": 11, "600 K": 24, "900 K": 33}, "doping_at_that_power_factor_per_cm3": {"300 K": 1e+21, "600 K": 1e+21, "900 K": 1e+21}, "seebeck_coefficient_at_that_power_factor_microvolt_per_K": {"300 K": 115, "600 K": 186, "900 K": 230}, "gap_of_these_bands_eV": 1.94}, "structure": {"cell": {"a": 6.689, "c": 4.44}, "sites": [["Li", "8h", 0.1854, 0.4191, 0], ["U", "2a", 0, 0, 0], ["O", "2b", 0, 0, 0.5], ["O", "8h", 0.0868, 0.7112, 0]], "relaxed_in": "r²SCAN", "starting_structure": "a calculated one from the Materials Project"}, "ground_state": {"method": "r²SCAN", "program": "dft", "energy_above_hull_meV_per_atom": 0, "magnetic_order": "none"}, "notes_on_the_results": {"notes": ["The bands have a gap of 1.94 eV, against a gap of 2.36 eV without spin–orbit coupling. r²SCAN puts empty f bands too low and filled ones too high, so these results would be unreliable if the narrow f bands of U lay near a band edge, which this calculation doesn't tell.", "Within 0.3 eV of their top, the valence bands have maxima at the zone-boundary point k = (1, 0, 0) (one valley), at the zone-boundary point k = (0.5, 0.5, 0) (2 valleys, 0.13 eV lower) and at Γ (one valley, 0.14 eV lower). Here k is in the reciprocal axes of the conventional cell. Valleys with a barrier of under 15 meV between them count as one.", "The highest power factor is sought among the dopings of 10¹⁷ to 10²¹ per cm³ that give the coefficient the carriers' own sign, and leave the Fermi level within 0.5 eV of the gap. At 300, 600 and 900 K it is still rising at one of those limits.", "The remaining notes are on the crystal's structure and ground state.", "Learned potentials relaxed some other structures of this formula and put them higher, and DFT didn't calculate them, so one may still be lower."]}, "run_times": {"this_property": ["r²SCAN+SOC single point with band energies, 2 runs (10 atoms, 96 k-points): 7 s (bands at 56 k-points) and 8 s (bands at 70 k-points) on 16 vCPUs (AMD EPYC).", "BoltzTraP2, band interpolation and Boltzmann transport (10 atoms, 6 bands, 86 irreducible k-points): 5 s on 4 vCPUs (Intel Xeon).", "BoltzTraP2, band interpolation and search for valleys (10 atoms, 6 bands, 86 irreducible k-points): 2 s on 4 vCPUs (Intel Xeon).", "Together these used 4.5 vCPU-minutes."]}}